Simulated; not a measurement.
{"formula": "Eu3MgTa2O9", "space_group": "P-3m1", "property": "refractive index and optical absorption", "method": {"name": "r²SCAN by independent particles, moved to HSE06's gap, without excitons, local fields, phonons or spin–orbit coupling", "program": "dft", "known_error": "In our test on PbTe, whose gap spin–orbit coupling nearly closes, this method falsely made it a solar cell of 28% efficiency."}, "notes": ["Spin–orbit coupling, which is left out, may change the gap and this spectrum.", "The onsets share the error of HSE06's gap. In our tests on three rock-salt chalcogenides of divalent europium, HSE06's gap was 1 to 1.5 eV narrower than the measured one, and we have no test on its other compounds.", "The remaining notes are on the crystal's structure and ground state.", "r²SCAN can make the volume of a compound of divalent Eu 5% too small.", "r²SCAN puts europium's filled 4f states too high, so the real gap may be much wider than r²SCAN's.", "With spin–orbit coupling a gap in r²SCAN is usually too narrow, so it needn't be nearer the real one than the gap without.", "r²SCAN can choose the wrong magnetic order, or give one to a crystal that really has none."], "caution": "Some of these results are doubtful; see the notes after them.", "values": {"refractive_index_at_long_wavelengths": 2.23, "electronic_permittivity": 4.99, "refractive_index_at_589_nm": 2.65, "refractive_index_at_589_nm_by_polarisation": {"across c": 2.62, "along c": 2.7}, "birefringence_at_long_wavelengths": 0.005, "birefringence_at_589_nm": 0.08, "abbe_number": null, "onset_of_direct_absorption_at_1_per_μm_eV": 2.05, "onset_above_band_gap_eV": 0.04, "onset_of_direct_absorption_at_10_per_μm_eV": 2.33, "direct_absorption_at_589_nm_per_μm": 2.1, "efficiency_of_an_ideal_solar_cell_0.5_μm_thick_by_direct_absorption_percent": 21.2}, "structure": {"cell": {"a": 5.643, "c": 6.938}, "sites": [["Eu", "1a", 0, 0, 0], ["Eu", "2d", "1/3", "2/3", 0.3408], ["Mg", "1b", 0, 0, 0.5], ["Ta", "2d", "1/3", "2/3", 0.8218], ["O", "3e", 0.5, 0, 0], ["O", "6i", 0.1687, 0.8313, 0.671]], "relaxed_in": "r²SCAN", "starting_structure": "a calculated one from the Open Quantum Materials Database"}, "ground_state": {"method": "r²SCAN", "program": "dft", "energy_above_hull_meV_per_atom": 4, "magnetic_order": "ferromagnetic"}, "notes_on_the_results": {"notes": ["Spin–orbit coupling takes much of r²SCAN's gap, so this spectrum, which lacks it, may be far from the real one.", "Every transition is moved up by 1.76 eV, which makes the least direct gap 2.01 eV, as in HSE06. That is also its band gap.", "The transition across r²SCAN's least direct gap, at Γ, is weak: its Kane energy 2|p|²/m is 0.10 eV, as a mean over polarisations (0.15 across c and 0.00 along c). That is summed over the 4 transitions within about 0.03 eV of the lowest. No transition at that point up to 3.0 eV higher has a mean Kane energy of 1 eV.", "The polarisations' onsets lie close together: their spread, from where one reaches 1 per μm to where all do, is 0.07 eV.", "Up to 9 eV, the mean ε₂, smoothed by 0.1 eV, has peaks of 3.0 at 2.8 eV, 2.3 at 4.1 eV, 1.1 at 5.5 eV and 6.4 at 8.3 eV.", "Light of 589 nm lies above the direct gap, so the index there is the real part of a complex one, which we haven't tested and which can change fast with the wavelength. The mean index rises by 0.0442 from 656 to 486 nm, for an Abbe number of 37.4, which doesn't count, since the crystal absorbs at or near those wavelengths.", "Sunlight (AM1.5G) offers 14.3 mA/cm² above the band gap of 2.01 eV, of which a film 500 nm thick on a mirror, with no reflection at its front, absorbs 13.5. With only the radiative loss of a perfect absorber with that gap, a film's efficiency would be 21.2%. That is as uncertain as the absorption near the edge.", "The shift exceeds the gap that it corrects, so the strength of the absorption near the edge is uncertain. Where that absorption is strong, the index is uncertain too, even at long wavelengths. In a magnet one shift for all transitions is crude, and those within an ion's own shell, which colour many such crystals, are missing. r²SCAN misplaces the f levels of Eu, so the transitions from or to them are unreliable.", "The remaining notes are on the crystal's structure and ground state.", "Going by its formulas, the lowest mixture of competing phases holds more trivalent Eu than the crystal does. r²SCAN binds that ion too weakly, and so puts the crystal too low against that mixture."]}, "run_times": {"this_property": ["HSE06 single point with band energies (15 atoms, 36 k-points, bands at 3 k-points, spin-polarised): 44 s on 16 vCPUs (Intel Xeon).", "r²SCAN single point with independent-particle optics (15 atoms, 288 k-points, 170 bands, k·p interpolation between the k-points, spin-polarised): 42 s on 16 vCPUs (Intel Xeon).", "r²SCAN single point with independent-particle optics (15 atoms, 288 k-points, 1 k-point for the optics, 64 empty bands, spin-polarised): 16 s on 16 vCPUs (AMD EPYC).", "Together these used 27 vCPU-minutes."]}}